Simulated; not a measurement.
{"material": "amorphous Hf₆₇Zr₂₅Zn₈ oxide", "family": "optical oxide films and glasses", "design": {"base": "Hf", "second": "Zn", "second_percent": 8, "third": "Zr", "third_percent": 25, "fourth": null, "fourth_percent": 0}, "nominal_atomic_percent": {"Hf": 22.95, "O": 65.75, "Zn": 2.74, "Zr": 8.56}, "method": "The learned potential PET-MAD-S 1.6 cooled 6 melts of about 100 atoms (starting temperature 4100 to 4500 K) at 90 to 99 K/ps, with its pressure corrected to DFT's, to 45% of their starting temperature, and then to 300 K in a few ps. r²SCAN+rVV10 then relaxed each glass's atoms and volume at 0 K. Springs kept the hot anions from pairing. So fast a quench leaves more disorder than a real glass has, and the composition may really crystallise or unmix. VASP then calculated the cells in r²SCAN+rVV10 at one k-point, without spin. A learned potential proposes how the ions follow a strain or a field, and directions in which it slides are pinned. That can leave one cell's modulus a fifth too high. The moduli are Voigt's averages, an upper bound. Neighbours are counted within 1.32 times the cation's usual distance to its three nearest anions, and their means are over the cations. The mean bond length averages each kind of bond's median. The formation energy is from the elements' crystals and molecules, with no correction. The electrons' responses are plain r²SCAN's. The spectrum is of independent electrons on a finer mesh, with the empty bands raised by HSE06's shift. Tauc's line is fitted where α is 30,000 to 200,000 per cm, and no gap is given where it ends well below the cells' lowest transitions. The index is at 633 nm, from ε∞ in a finite field, with that spectrum's dispersion.", "check_against_measurements": {"summary": "Against measurements on dense films and bulk glasses of oxides and oxynitrides, this method's mean error, and its root-mean-square error in a change, were: density 1% low and 5% (45 cases); Young's modulus 18% low and 21% (29 cases); index 1% high and 3% (34 cases); dielectric constant κ 3% low and 37% (76 cases); Tauc gap 13% low and 23% (31 cases, and 1 with no value). Over amorphous materials of all sorts, they were 1% high and 2% for 50 bond lengths, and 1% high and 13% for 53 coordination numbers. No formation energy or thermal conductivity was compared.", "properties": {"density": {"bar": "met", "least_change_taken_as_resolved": "12%"}, "Young's modulus": {"bar": "missed, with an error in a change of 21% (23% among films), against a bar of 11% and 64% for predicting no change", "least_change_taken_as_resolved": "26%"}, "refractive index": {"bar": "missed, with an error in a change of 4.1% among films, against a bar of 3.5% and 19% for predicting no change", "least_change_taken_as_resolved": "7%"}, "dielectric constant κ": {"bar": "missed, with an error in a change of 37% (45% among films), against a bar of 15% and 90% for predicting no change", "least_change_taken_as_resolved": "57%"}, "Tauc gap": {"bar": "missed, with an error in a change of 23%, against a bar of 9% and 39% for predicting no change", "least_change_taken_as_resolved": "26%"}, "mean bond length": {"bar": "missed, with an error in a change of 2.7% among films, against a bar of 2% and 22% for predicting no change", "least_change_taken_as_resolved": "4%"}, "mean coordination number": {"bar": "missed, with an error in a change of 13% (15% among films), against a bar of 10% and 69% for predicting no change", "least_change_taken_as_resolved": "17%"}}}, "density_g_per_cm3": {"mean": 8.152, "standard_error": 0.056, "cells": 6}, "youngs_modulus_gpa": {"mean": 135.796, "standard_error": 3.17, "cells": 6}, "refractive_index": {"mean": 2.108, "standard_error": 0.004, "cells": 4}, "static_dielectric_constant": {"mean": 20.472, "standard_error": 0.84, "cells": 4}, "tauc_gap_ev": {"mean": 5.239, "standard_error": 0.045, "cells": 4}, "mean_coordination": {"mean": 6.238, "standard_error": 0.045, "cells": 6}, "mean_bond_length_angstrom": {"mean": 2.105, "standard_error": 0.003, "cells": 6}, "formation_energy_ev_per_atom": {"mean": -3.58, "standard_error": 0.005, "cells": 6}, "neighbours": {"Hf": {"O": {"number": 6.297, "median_distance_angstrom": 2.101}}, "O": {"Hf": {"number": 2.2, "median_distance_angstrom": 2.101}, "Zn": {"number": 0.215, "median_distance_angstrom": 2.038}, "Zr": {"number": 0.838, "median_distance_angstrom": 2.134}}, "Zn": {"O": {"number": 5.0, "median_distance_angstrom": 2.038}}, "Zr": {"O": {"number": 6.49, "median_distance_angstrom": 2.134}}}, "spectrum": {"note": "Near and below the gap it includes the defect states that so fast a quench leaves.", "photon_energy_ev": [4.2, 4.7, 5.2, 5.7, 6.2, 6.7, 7.2, 7.7, 8.2], "epsilon_2": [0.0, 0.0, 0.02, 0.307, 1.09, 2.503, 3.991, 5.071, 5.552]}, "notes_on_the_results": {"remarks": ["HSE06's highest filled and lowest empty levels at Γ, which may be a defect's, lie 5.06, 5.14, 5.28, 5.12 eV apart in the cells. It puts the six levels on each side of the gap 1.14 eV further apart, on average, than r²SCAN does.", "Tauc's line is fitted to the cells' mean r²SCAN spectrum of independent electrons, raised by that much, where α is 30,000 to 200,000 cm⁻¹. α first reaches 10,000 cm⁻¹ at 5.45 eV and 100,000 cm⁻¹ at 6.10 eV.", "The cells' own indices are 2.098, 2.115, 2.110, 2.109, and those cells' mean density is 8.207 g/cm³."]}, "run_times": ["melt and quench on the learned potential PET-MAD-S 1.6, 6 runs (99 to 102 atoms): 4,271 to 7,307 s each on 4 vCPUs (AMD EPYC, Intel Xeon).", "r²SCAN+rVV10 relaxation in VASP, 6 runs (99 to 102 atoms): 439 to 1,579 s each on 16 vCPUs (AMD EPYC, Intel Xeon).", "r²SCAN response to a field in VASP, 4 runs (99 to 102 atoms): 1,212 to 2,510 s each on 16 vCPUs (AMD EPYC, Intel Xeon).", "r²SCAN+rVV10 force constants in VASP, 4 runs (99 to 102 atoms): 917 to 1,096 s each on 16 vCPUs (AMD EPYC, Intel Xeon).", "r²SCAN+rVV10 elastic constants in VASP, 6 runs (99 to 102 atoms): 1,376 to 2,802 s each on 16 vCPUs (AMD EPYC, Intel Xeon).", "HSE06 levels in VASP, 4 runs (99 to 102 atoms): 227 to 376 s each on 16 vCPUs (AMD EPYC).", "r²SCAN optical spectrum in VASP, 4 runs (99 to 102 atoms): 839 to 1,146 s each on 16 vCPUs (AMD EPYC)."]}